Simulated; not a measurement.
{"formula": "La5Ge2Se2", "space_group": "Cmce", "property": "orbital make-up of the electronic states", "method": {"name": "r²SCAN+rVV10, with Löwdin's projections of the states", "program": "our DFT code", "known_error": "In our tests on 61 crystals, our DFT code and VASP agreed within 0.05 eV on a centre and 1 point on a share nine times in ten, but another choice of orbitals often changes a share by 10 to 60% of itself, and typically moves a centre by 0.1 eV, or by 0.3 for an early metal's d and 0.7 for a metal's p."}, "notes": ["Our DFT code projects the states on free atoms' orbitals, made orthogonal by Löwdin's method, and our own script averages over energy, so counts and shares are approximate.", "A shell's centre is the mean energy of the middle 80% of its filled states, over all its element's atoms, and its marks are the means around their 10% and 90% points. Its count includes its share of the bonds, so a formally empty shell has one too.", "Energies are from the Fermi level, and states are counted down to −12 eV, or −17 for La 5d, Ge 4s, Ge 4p and Se 4p. A shell may have gaps between its marks, so its centre is a mean and needn't be a level. Weight in a distant band can pull a mark far out, and the centre too.", "Densities of states are of both spins, and are converged to about 5%, except beside narrow peaks and in dips. Those at the Fermi level are averaged over about 0.1 eV, so beside a steep edge they take in its tail.", "The rest of the states lies in shells that aren't named, such as most elements' outer s, or in no orbital, as between the atoms. Most metals' empty p shells aren't projected on, so their neighbours' counts and shares take in part of that weight.", "The d shell of La is wide enough to take in part of the neighbours' states, so its weight in the filled states and at the Fermi level can be too high.", "The f shell of La is empty in the free atom, so its count is mixed in from other states, and its weight in the filled states and at the Fermi level depends much on the projection.", "These states are calculated without spin–orbit coupling, which would split Se 4p."], "values": {"filled_shells": {"La 5d": {"electrons_per_atom": 2.2, "centre_eV": -2.12, "lower_mark_eV": null, "upper_mark_eV": -0.2}, "La 4f": {"electrons_per_atom": 0.1, "centre_eV": -1.84, "lower_mark_eV": -4.8, "upper_mark_eV": -0.2}, "Ge 4s": {"electrons_per_atom": 1.3, "centre_eV": -8.04, "lower_mark_eV": -8.8, "upper_mark_eV": -6.8}, "Ge 4p": {"electrons_per_atom": 2.8, "centre_eV": -1.97, "lower_mark_eV": -3.1, "upper_mark_eV": -1.0}, "Se 4p": {"electrons_per_atom": 4.4, "centre_eV": -4.33, "lower_mark_eV": -4.9, "upper_mark_eV": -3.5}}, "states_at_the_fermi_level_per_eV_per_atom": 0.6, "mean_states_per_eV_per_atom_in_ranges_from_the_fermi_level": {"−1.5 to 0 eV": 0.47, "−0.3 to 0 eV": 0.81, "0 to 0.3 eV": 0.83, "0 to 1.5 eV": 1.01}, "shares_at_the_fermi_level_percent": {"La 5d": 80, "La 4f": 7, "Ge 4p": 4, "Se 4p": 2, "the rest": 6}, "states_at_the_fermi_level_per_eV_per_atom_of_its_element": {"La 5d": 0.87, "La 4f": 0.081, "Ge 4s": 0.01, "Ge 4p": 0.12, "Se 4p": 0.05}}, "structure": {"cell": {"a": 15.27, "b": 8.054, "c": 8.164}, "sites": [["La", "4a", 0, 0, 0], ["La", "16g", 0.1361, 0.1705, 0.3343], ["Ge", "8f", 0, 0.1279, 0.6279], ["Se", "8d", 0.1997, 0, 0]], "relaxed_in": "r²SCAN+rVV10", "starting_structure": "a calculated one from the Alexandria database"}, "ground_state": {"method": "r²SCAN+rVV10", "program": "our DFT code", "energy_above_hull_meV_per_atom": 102, "magnetic_order": "none"}, "notes_on_the_results": {"notes": ["Part of La 5d lies far down, among the s bands, which pull its lower mark down to −7.0 eV, so that isn't given as a value.", "Within 1.5 eV of the Fermi level the density of states, per eV and atom and averaged over about 0.1 eV, is highest (2.05) at the upper end of that range. Within 1.5 eV of the Fermi level it is lowest (0.043) at −0.80 eV."]}, "run_times": {"this_property": ["Our DFT code, r²SCAN+rVV10 single point with density of states (18 atoms, 5×5×5 k-mesh, 648-point k-mesh for the density of states): 3.0 min on 16 vCPUs (Intel Xeon)."]}}